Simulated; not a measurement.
{"formula": "HfTi2Ni2Pd2As4", "space_group": "Pm", "property": "Bader charges", "method": {"name": "r²SCAN, with Bader's analysis of the density", "program": "our DFT code", "known_error": "In our tests on over 100 crystals, our DFT code's and VASP's mean charges of an element differed by 0.01 e in the median, and by about 0.3 e at most, in perchlorates, where our DFT code's match a calculation with all the electrons."}, "notes": ["Sites are numbered by element in the order of the structure's list, and are given only where an element's atoms differ by 0.05 e or more.", "A Bader charge is not an oxidation state: in a salt it's usually smaller, and in an alloy it also counts how the atoms share the space.", "Our own script averages the atoms' charges, and gives any maximum of the density on a bond between two like atoms of a non-metal or metalloid to those atoms.", "Electrons between the atoms, as in an electride, count as an atom's unless the density has a maximum there.", "The values leave out spin–orbit coupling."], "values": {"mean_charges_e": {"Hf": 1.74, "Ti": 1.44, "Ni": -0.14, "Pd": -0.46, "As": -0.85}, "charges_of_unlike_sites_e": {"Pd1": -0.52, "Pd2": -0.4, "As1": -0.89, "As2": -1.07, "As3": -0.86, "As4": -0.6}, "mean_basin_volumes_Å3": {"Hf": 13.4, "Ti": 10.3, "Ni": 12.9, "Pd": 17.5, "As": 20.0}}, "structure": {"cell": {"a": 6.274, "b": 3.761, "c": 7.428, "beta": 91.42}, "sites": [["Hf", "1a", 0, 0, 0], ["Ti", "1b", 0.0728, 0.5, 0.3677], ["Ti", "1b", 0.5677, 0.5, 0.497], ["Ni", "1a", 0.3964, 0, 0.2423], ["Ni", "1b", 0.6815, 0.5, 0.128], ["Pd", "1a", 0.8856, 0, 0.625], ["Pd", "1b", 0.1766, 0.5, 0.7517], ["As", "1a", 0.2977, 0, 0.5458], ["As", "1a", 0.7739, 0, 0.3035], ["As", "1b", 0.3035, 0.5, 0.075], ["As", "1b", 0.7357, 0.5, 0.8161]], "relaxed_in": "r²SCAN", "starting_structure": "a calculated one from the Open Quantum Materials Database"}, "ground_state": {"method": "r²SCAN", "program": "our DFT code", "energy_above_hull_meV_per_atom": 16, "magnetic_order": "none"}, "run_times": {"this_property": ["Our DFT code, r²SCAN single point with Bader charges (11 atoms, 480 k-points): 32 s on 16 vCPUs (AMD EPYC)."]}}